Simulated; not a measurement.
{"formula": "Ba2CuO2Cl", "space_group": "R-3m", "property": "elastic stiffness", "method": {"name": "r²SCAN, from the stresses under strains of about 1% with the atoms relaxed, at 0 K", "program": "dft", "known_error": "In our tests of r²SCAN on semiconductors and insulators without moments, the bulk modulus was typically 6% from the measured one (167 crystals), and the shear modulus 4%, mostly too high (57)."}, "notes": ["The constants are the independent ones, in Voigt's notation, with x along a and y in the plane of a and b.", "The first three moduli are a polycrystal's, as Hill's means of Reuss's and Voigt's bounds, and they give the sound speeds and the Debye temperature. The hydrostatic bulk modulus is a single crystal's, in the limit of zero pressure. The minimum conductivity is Cahill's estimate of what vibrations alone would carry in the same solid fully disordered, at high temperature, and isn't the crystal's.", "An elastically stable crystal can still have unstable vibrations.", "The remaining notes are on the crystal's structure and ground state.", "r²SCAN puts Cu's and Ag's filled d levels too high, so such a compound's gap is typically 0.8 to 1.5 eV too narrow, and can close."], "structure": {"cell": {"a": 4.282, "c": 28.382}, "sites": [["Ba", "6c", 0, 0, 0.2456], ["Cu", "3a", 0, 0, 0], ["O", "6c", 0, 0, 0.063], ["Cl", "3b", 0, 0, 0.5]], "relaxed_in": "r²SCAN", "starting_structure": "a measured one from the Crystallography Open Database"}, "values": {"bulk_modulus_GPa": 47.0, "shear_modulus_GPa": 15.5, "young_modulus_GPa": 41.9, "poisson_ratio": 0.35, "elastically_stable": true, "elastic_constants_GPa": {"C11": 73.7, "C12": 40.1, "C13": 32.8, "C33": 65.9, "C44": 14.4, "C14": 4.9}, "density_g_per_cm3": 4.48, "hydrostatic_bulk_modulus_GPa": 46.8, "bulk_modulus_bounds_GPa": [46.8, 47.2], "shear_modulus_bounds_GPa": [14.7, 16.3], "universal_anisotropy_index": 0.54, "bulk_over_shear_modulus": 3.03, "young_moduli_along_x_y_z_GPa": [44.1, 44.1, 47.0], "linear_compressibilities_along_x_y_z_per_TPa": [6.19, 6.19, 9.01], "longitudinal_sound_speed_km_per_s": 3.89, "transverse_sound_speed_km_per_s": 1.86, "mean_sound_speed_km_per_s": 2.09, "debye_temperature_K": 213, "minimum_lattice_thermal_conductivity_W_per_m_K": 0.49}, "ground_state": {"method": "r²SCAN", "program": "dft", "energy_above_hull_meV_per_atom": 0, "magnetic_order": "none"}, "run_times": {"this_property": ["r²SCAN relaxation in a fixed cell for the elastic constants, 5 runs (6 atoms, 121 k-points): from 7 s (1 step) to 21 s (4 steps) on 4 vCPUs (AMD EPYC), summing to 80 s."]}}